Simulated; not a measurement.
{"formula": "Y4N2Te2Se", "space_group": "C2/m", "property": "orbital make-up of the electronic states", "method": {"name": "r²SCAN, with Löwdin's projections of the states", "program": "our DFT code", "known_error": "In our tests on 61 crystals, our DFT code and VASP agreed within 0.05 eV on a centre and 1 point on a share nine times in ten, but another choice of orbitals often changes a share by 10 to 60% of itself, and typically moves a centre by 0.1 eV, or by 0.3 for an early metal's d and 0.7 for a metal's p."}, "notes": ["Our DFT code projects the states on free atoms' orbitals, made orthogonal by Löwdin's method, and our own script averages over energy, so counts and shares are approximate.", "A shell's centre is the mean energy of the middle 80% of its filled states, over all its element's atoms, and its marks are the means around their 10% and 90% points. Its count includes its share of the bonds, so a formally empty shell has one too.", "What a shell has below the lowest energy that is counted, as in the 2s bands of N, O and F, is left out, so its count can be short.", "Energies are from the valence-band top, and states are counted down to −12 eV, or −17 for Te 5s. A shell may have gaps between its marks, so its centre is a mean and needn't be a level. Weight in a distant band can pull a mark far out, and the centre too.", "The shares of the highest filled and the lowest empty state are means over any states that are degenerate with them. Those within 0.3 eV can differ, since a flatter band nearby can outweigh that state.", "The rest of the states lies in shells that aren't named, such as most elements' outer s, or in no orbital, as between the atoms. Most metals' empty p shells aren't projected on, so their neighbours' counts and shares take in part of that weight.", "The d shell of Y is wide enough to take in part of the neighbours' states, so its weight in the filled states can be too high.", "These states are calculated without spin–orbit coupling, which would split Se 4p and Te 5p."], "caution": "The crystal's structure or ground state is in some doubt; see the notes after the results.", "structure": {"cell": {"a": 15.64, "b": 4.013, "c": 7.263, "beta": 106.5}, "sites": [["Y", "4i", 0.2104, 0, 0.1482], ["Y", "4i", 0.446, 0, 0.2262], ["N", "4i", 0.3233, 0, 0.0119], ["Te", "4i", 0.1344, 0, 0.5374], ["Se", "2a", 0, 0, 0]], "relaxed_in": "r²SCAN", "starting_structure": "a calculated one from the Alexandria database"}, "values": {"filled_shells": {"Y 4d": {"electrons_per_atom": 1.6, "centre_eV": -2.52, "lower_mark_eV": -5.3, "upper_mark_eV": -1.2}, "N 2p": {"electrons_per_atom": 4.1, "centre_eV": -2.04, "lower_mark_eV": -3.2, "upper_mark_eV": -1.0}, "Te 5s": {"electrons_per_atom": 1.7, "centre_eV": -10.49, "lower_mark_eV": -10.8, "upper_mark_eV": -9.5}, "Te 5p": {"electrons_per_atom": 4.7, "centre_eV": -2.01, "lower_mark_eV": -3.5, "upper_mark_eV": -0.7}, "Se 4p": {"electrons_per_atom": 4.7, "centre_eV": -3.28, "lower_mark_eV": -4.2, "upper_mark_eV": -1.3}}, "shares_within_0.3_eV_of_the_valence_band_top_percent": {"Te 5p": 73, "Y 4d": 10, "N 2p": 8, "Se 4p": 7, "the rest": 2}, "shares_within_0.3_eV_of_the_conduction_band_bottom_percent": {"Y 4d": 87, "Te 5p": 6, "Se 4p": 1, "N 2p": 1, "the rest": 6}, "shares_of_the_highest_filled_state_percent": {"Te 5p": 78, "Se 4p": 8, "N 2p": 8, "Y 4d": 5, "the rest": 1}, "shares_of_the_lowest_empty_state_percent": {"Y 4d": 94, "Te 5p": 1, "the rest": 5}}, "ground_state": {"method": "r²SCAN", "program": "our DFT code", "energy_above_hull_meV_per_atom": 48, "magnetic_order": "none"}, "notes_on_the_results": {"notes": ["The remaining notes are on the crystal's structure and ground state.", "Without spin–orbit coupling, a narrow gap in r²SCAN of a compound of Sb, Te, Hg or Tl can be too wide as well as too narrow."]}, "run_times": {"this_property": ["Our DFT code, r²SCAN single point with density of states (9 atoms, 320 k-points, 1,568-point k-mesh for the density of states): 37 s on 16 vCPUs (AMD EPYC)."]}}